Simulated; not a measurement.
{"step": "CH2NH2* → CH2NH* + H*", "face": "Ru(10-15)", "about": "Part of a network of reactions for the thermal atomic layer deposition of Ru on itself. The slab was cut from the crystal at rev-vdW-DF2's lattice (a = 2.711, c = 4.276 Å), and is 7.2 Å thick, with its lowest 50% of atoms held. It has narrow (0001) terraces, between steps of both close-packed sorts. In rev-vdW-DF2's tests of this slab with Cl, CO and an adatom, a finer k-mesh than the energies' moved an energy of adsorption by up to 0.01 eV (0.6%), a wider cell (where the site was the same) by 0.01 eV (0.6%), and more held layers by 0.13 eV (7.0%), where the percentages are of those energies' mean size.", "method": "Plane-wave PAW DFT in our DFT code. rev-vdW-DF2 made the structures and vibrations, from starts that learned potentials proposed, and r²SCAN+rVV10, optB88-vdW and RPBE are single points on those structures. optB88-vdW is close kin to rev-vdW-DF2, so their agreement shows little, and RPBE has no dispersion, so it binds large fragments too weakly. A star marks what is adsorbed. Each fragment is alone in its cell on a clean face, where a film that grows is crowded and rough. Energies are electronic, with no zero-point energy unless they say so. The slab is Ru80, with its lowest 40 atoms held, in a cell of 1.35 nm² by 22.5 Å, with a dipole correction. Its k-mesh is 2×2 shifted for structures and 3×3 for energies, which are extrapolated from a Gaussian smearing of 0.2 eV. Each energy had a search for lower electronic states. rev-vdW-DF2's also tested for a magnet, and the other methods have spin only where it found one. Wavenumbers are with the slab held still, so by the reduced mass the stretch of a bond to one of its atoms is too low, by up to about half where that atom is much the lighter. Reactants and products are each at their lowest found, and apart, from runs that aren't among those timed here. Atoms count as bonded within 1.22 times the sum of their covalent radii plus 0.1 Å, and hollows of different stacking aren't told apart.", "search": "The learned potential PET-MAD began 18 scans and 40 guesses with the bonds half made, and refined the lowest, which it also tried at 24 other places. Another learned potential climbed from 32 copies of the lowest tops. DFT tried 3 of the lowest paths, and a lower one may exist. Moves between sites and conformers are taken to be faster than the step. One calculator jumped between all these structures, which is the likely cause of any warning on its trajectory's energy.", "known_errors": ["Against 15 barriers of small molecules on Ru, Rh, Ir and NiAl, derived from measurements (three are those of functionals that match molecular beams, one of them RPBE), the mean absolute error was 0.41 eV (46% of the mean size) in rev-vdW-DF2, 0.50 (55%) in r²SCAN+rVV10, 0.35 (39%) in optB88-vdW and 0.16 (18%) in RPBE. On average rev-vdW-DF2 put the 7 from the gas 0.56 eV (77%) too low, the 5 splittings on the surface 0.29 eV (31%) too low and the 3 recombinations 0.28 eV (22%) too high. In rev-vdW-DF2, 29 differences between them of over 0.2 eV (0.87 on average) were 58% off, and 86% had the right sign. So rev-vdW-DF2 missed our pass mark (0.2 eV and 25%, with differences under 50% off and 85% right in sign). RPBE met it. Trends between faces are barely tested. No measured case had a halogen, a precursor or a large ligand, or was on Mo or a silicide.", "A random 162 steps were searched again on PET-MAD alone, about three times as hard and from another seed. In rev-vdW-DF2 its top was over 0.1 eV lower (about 14% of a typical barrier) in 24, and that much higher in 11. Only 10 of the lower ones were converged saddles that lead to the products, and those were at most 0.5 eV lower.", "As a test of the program alone, VASP made r²SCAN+rVV10 single points on the same structures for 1099 steps of smaller fragments without spin. Its barriers differed from our DFT code's by a mean 0.004 eV (0.6% of their mean size), and by at most 0.03."], "outcome": "The top is a saddle that was converged on DFT's forces, with a negative curvature along its mode. DFT relaxations from its two sides gave the structures before and after it. Those could stop at 0.05 eV/Å, so either may be a shelf and no true minimum.", "top_above_the_reactants_eV": {"rev-vdW-DF2": 1.06, "r²SCAN+rVV10": 1.12, "optB88-vdW": 1.12, "RPBE": 1.16, "range": "0.10 eV, 9% of their mean size (0.06 eV without RPBE)"}, "reaction_energy_eV": {"rev-vdW-DF2": -0.28, "r²SCAN+rVV10": -0.35, "optB88-vdW": -0.26, "RPBE": -0.25, "range": "0.10 eV, 35% of their mean size (0.09 eV without RPBE)", "signs": "agree"}, "rates": {"about": "By transition-state theory, at kT/h over the highest in free energy of the top and the two sides, with no tunnelling, diffusion or count of equivalent paths. Where two fragments meet, a constant is per site, and is to be multiplied by both coverages. The adsorbate's atoms vibrate harmonically on a rigid slab, with imaginary modes and those under 50 cm⁻¹ raised to that, which understates the entropy of what is loosely bound.", "°C": [200, 300, 400], "forward": {"rev-vdW-DF2_zero_point_change_to_the_top_eV": -0.26, "rev-vdW-DF2_prefactor_over_the_top_at_300_°C_per_s": "5.5e+12", "log10_rate_constant_per_s": {"rev-vdW-DF2": [4.2, 5.7, 6.9], "r²SCAN+rVV10": [3.5, 5.2, 6.4], "optB88-vdW": [3.5, 5.2, 6.4], "RPBE": [3.1, 4.8, 6.1], "range": [1.1, 0.9, 0.8], "range_without_RPBE": [0.7, 0.5, 0.5]}}, "backward": {"rev-vdW-DF2_zero_point_change_to_the_top_eV": -0.11, "rev-vdW-DF2_prefactor_over_the_top_at_300_°C_per_s": "8.6e+12", "log10_rate_constant_per_s": {"rev-vdW-DF2": [-0.2, 2.1, 3.8], "r²SCAN+rVV10": [-1.6, 1.0, 2.9], "optB88-vdW": [-0.6, 1.8, 3.5], "RPBE": [-1.1, 1.5, 3.2], "range": [1.4, 1.1, 0.9], "range_without_RPBE": [1.4, 1.1, 0.9]}}}, "in_rev-vdW-DF2": {"apart": {"CH2NH2*": "C to 1 Ru; N to 1 Ru", "CH2NH*": "C to 1 Ru; N to 2 Ru", "H*": "H to 2 Ru"}, "along_the_path": {"before": {"eV_against_the_top_on_the_structures_mesh": -1.04, "parting_N4–H5_Å": 1.03, "bonded": "C to 1 Ru; N to 1 Ru"}, "top": {"eV_against_the_top_on_the_structures_mesh": 0.0, "parting_N4–H5_Å": 1.51, "bonded": "C to 1 Ru; N to 1 Ru; H to 1 Ru"}, "after": {"eV_against_the_top_on_the_structures_mesh": -1.25, "parting_N4–H5_Å": 2.8, "bonded": "C to 1 Ru; N to 2 Ru; H to 2 Ru"}}, "at_the_top": {"bonds_to_the_slab_Å": {"C1–Ru(s)": [2.12], "N4–Ru(s)": [2.0], "H5–Ru(s)": [1.87]}, "own_bonds_Å": {"C1–H2": 1.11, "C1–H3": 1.1, "C1–N4": 1.43, "N4–H6": 1.02}, "bader_charge_e": -0.35, "bader_charges_e": {"C1": 0.15, "H2": 0.03, "H3": 0.03, "N4": -1.01, "H5": 0.06, "H6": 0.39}, "work_function_eV": {"clean": 4.87, "with_it": 4.59}, "d_band_centre_of_the_bonded_atoms_when_clean_eV": -1.39, "largest_move_of_a_slab_atom_Å": 0.07, "wavenumbers_cm-1": "1133i 126 175 216 349 425 490 569 740 895 1000 1034 1100 1200 1375 2876 2957 3380", "structure_Å": "C1 0.00 0.00 1.65; H2 0.75 0.36 2.38; H3 -1.00 0.41 1.85; N4 0.04 -1.42 1.49; H5 -0.85 -1.74 0.31; H6 -0.45 -2.03 2.15; Ru(s) 0.89 0.78 -0.11; Ru(s) 1.16 -1.87 -0.10; Ru(s) -1.13 -2.14 -1.49"}}, "run_times": ["a search for a fragment's poses with the learned potential PET-MAD (86 atoms): 158 s on 16 vCPUs (Intel Xeon).", "a search for a step's saddles with the learned potential PET-MAD (86 atoms): 633 s on 16 vCPUs (AMD EPYC).", "rev-vdW-DF2 search for a saddle and its ends in our DFT code, with the learned potential PET-MAD choosing the steps (86 atoms): 2,301 s on 16 vCPUs (Intel Xeon).", "rev-vdW-DF2 relaxation of a slab in our DFT code (80 atoms): 45 s on 16 vCPUs (AMD EPYC).", "rev-vdW-DF2 single point on a slab in our DFT code, with a search for lower electronic states, 3 runs (80 to 86 atoms): 29 to 472 s each on 16 vCPUs (AMD EPYC).", "r²SCAN+rVV10 single point on a slab in our DFT code, with a search for lower electronic states, 2 runs (80 to 86 atoms): 156 to 406 s each on 16 vCPUs (AMD EPYC, Intel Xeon).", "optB88-vdW single point on a slab in our DFT code, with a search for lower electronic states, 2 runs (80 to 86 atoms): 54 to 117 s each on 16 vCPUs (AMD EPYC, Intel Xeon).", "RPBE single point on a slab in our DFT code, with a search for lower electronic states, 2 runs (80 to 86 atoms): 37 to 149 s each on 16 vCPUs (AMD EPYC, Intel Xeon).", "searches for saddles and their ends with a learned potential, and not DFT (86 atoms): 29 s on one shared H100.", "rev-vdW-DF2 force constants of an adsorbate by finite differences in our DFT code (86 atoms): 848 s on 16 vCPUs (AMD EPYC)."]}